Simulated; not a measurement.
{"formula": "Ta2Ru3Ge2", "space_group": "R3m", "property": "Bader charges", "method": {"name": "r²SCAN, with Bader's analysis of the density", "program": "our DFT code", "known_error": "In our tests on over 100 crystals, our DFT code's and VASP's mean charges of an element differed by 0.01 e in the median, and by about 0.3 e at most, in perchlorates, where our DFT code's match a calculation with all the electrons."}, "notes": ["Sites are numbered by element in the order of the structure's list, and are given only where an element's atoms differ by 0.05 e or more.", "A Bader charge is not an oxidation state: in a salt it's usually smaller, and in an alloy it also counts how the atoms share the space.", "Our own script averages the atoms' charges, and gives any maximum of the density on a bond between two like atoms of a non-metal or metalloid to those atoms.", "The values leave out spin–orbit coupling.", "The remaining notes are on the crystal's structure and ground state.", "In an intermetallic compound, boride, carbide or silicide of a transition metal, the gap in r²SCAN can be too wide as well as too narrow."], "structure": {"cell": {"a": 4.285, "c": 20.887}, "sites": [["Ta", "3a", 0, 0, 0], ["Ta", "3a", 0, 0, 0.4908], ["Ru", "3a", 0, 0, 0.1226], ["Ru", "3a", 0, 0, 0.619], ["Ru", "3a", 0, 0, 0.8719], ["Ge", "3a", 0, 0, 0.2535], ["Ge", "3a", 0, 0, 0.7413]], "relaxed_in": "r²SCAN", "starting_structure": "a calculated one from the Open Quantum Materials Database"}, "values": {"mean_charges_e": {"Ta": 1.42, "Ru": -0.89, "Ge": -0.08}, "charges_of_unlike_sites_e": {"Ta1": 1.44, "Ta2": 1.39, "Ru1": -1.07, "Ru2": -0.99, "Ru3": -0.62, "Ge1": 0.03, "Ge2": -0.19}, "mean_basin_volumes_Å3": {"Ta": 13.8, "Ru": 17.3, "Ge": 15.7}}, "ground_state": {"method": "r²SCAN", "program": "our DFT code", "energy_above_hull_meV_per_atom": 0, "magnetic_order": "none"}, "run_times": {"this_property": ["Our DFT code, r²SCAN single point with Bader charges (7 atoms, 392 k-points): 28 s on 4 vCPUs (AMD EPYC)."]}}